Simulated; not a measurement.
{"formula": "InAl3As4", "space_group": "P-43m", "property": "point defect", "of": {"defect": "interstitial Al"}, "method": {"name": "HSE06 supercell at one k-point, with the atoms relaxed from where r²SCAN left them after a search in PBEsol, and corrected for its size, with r²SCAN's changes of energy in a larger supercell of 96 atoms", "program": "VASP 6.6.1, with our DFT code for the band gap and the permittivities, and pydefect 0.10.1 for the correction", "known_error": "This sort of defect wasn't checked systematically, but donors' levels deeper than 0.1 eV were 0.3 eV from measured ones on average, and anion vacancies' 0.5 eV; those tests had no larger supercell and no relaxation in the hybrid."}, "notes": ["Each charge's spin was chosen in PBEsol, at a k-point that splits degenerate levels, so a higher one may be the true one. Only its likeliest places were calculated, so a lower one may have been missed. Only the nearest neighbours are listed, so longer bonds may be left out.", "The remaining notes are on the crystal's structure and ground state.", "The gap in r²SCAN is typically 20 to 30% too narrow, by our tests."], "caution": "Some of these results are doubtful; see the notes after them.", "structure": {"cell": {"a": 5.78}, "sites": [["In", "1a", 0, 0, 0], ["Al", "3c", 0, 0.5, 0.5], ["As", "4e", 0.2606, 0.2606, 0.2606]], "relaxed_in": "r²SCAN", "starting_structure": "an ordered model of a disordered alloy, made by putting other elements into a structure from the Materials Project or the Crystallography Open Database and relaxing it with the learned potential PET-OMat"}, "values": {"host_band_gap_eV": 2.18, "stable_charges": [3, 2, 1, 0], "further_charges_may_be_stable": true, "transition_levels": [{"charges": "+3/+2", "above_valence_band_eV": 0.96, "below_conduction_band_eV": 1.22}, {"charges": "+2/+1", "above_valence_band_eV": 1.04, "below_conduction_band_eV": 1.14}, {"charges": "+1/0", "above_valence_band_eV": 2.09, "below_conduction_band_eV": 0.09, "kind": "shallow donor"}], "capture_of_a_carrier": {"charge_before": 2, "captures": "electron", "zero_phonon_line_eV": 1.14, "relaxation_energy_eV": 0.41, "mean_phonon_energy_meV": null, "huang_rhys_factor": null, "classical_barrier_to_nonradiative_capture_eV": null, "emission_peak_if_radiative_eV": 0.73, "emission_width_at_300_K_eV": 0.34}}, "ground_state": {"method": "r²SCAN", "program": "our DFT code", "energy_above_hull_meV_per_atom": 11, "magnetic_order": "none"}, "notes_on_the_results": {"notes": ["Charges from +3 to +1 were calculated, in a supercell of 48 atoms whose images lie 10.0 Å apart. There, at one mean-value k-point, away from Γ, VASP relaxed 15 defect structures with PBEsol, and then, with r²SCAN, the best at each charge that the defect held. A relaxation stops, often at its first step in the second functional, once it is predicted to gain under 4 meV more in the first or 8 meV in the second, and that gain is counted. One that runs out of steps may have up to 50 meV left. The size correction (after Kumagai and Oba) uses a static permittivity of 11.2.", "VASP then relaxed the perfect cell and three of the defect's structures in HSE06, on the same lattice. The perfect cell's atoms hardly moved. The valence-band top is the perfect cell's highest level, moved by r²SCAN's step from its k-point to the true top, and the gap of 2.2 eV is HSE06's by our DFT code.", "With r²SCAN, VASP also relaxed the states that are stable or nearly so in a larger supercell, of 96 atoms whose images lie 14.2 Å apart, and corrected them likewise. That changed their energies by −0.03 eV at +3, −0.09 eV at +2 and −0.08 eV at +1. HSE06 wasn't run in that cell, and its energies at those charges are given the same changes.", "As the Fermi level rises through the gap, the defect's charge goes from +3 to +2, then +1, then 0. (+3/+2) lies 0.96 eV above the valence-band top and 1.22 eV below the conduction-band bottom. (+2/+1) lies 1.04 eV above the valence-band top and 1.14 eV below the conduction-band bottom. (+1/0) is shallow: no supercell had that charge, and a hydrogen-like model with a calculated band mass of 0.86 free-electron masses binds it by roughly 0.093 eV. No negative state was found to be stable in the gap.", "Counting from the valence-band top, the study from r²SCAN's energies, in the same gap, has (+3/+2) at 0.95 eV; (+2/+1) at 1.09 eV; (+1/0) shallow, about 0.093 eV from the conduction-band bottom by a hydrogen-like model.", "At a charge of +3, it has 4 As at 2.45 Å. At a charge of +2, with one unpaired electron, it has 4 As at 2.47 Å and 4 Al at 3.00 Å. At a charge of +1, it has 3 Al at 2.69 Å, 1 In at 2.75 Å and 6 As at 2.83 to 2.94 Å.", "The defect's own relaxation in HSE06 gained 0.00 eV at +3, 0.00 eV at +2 and 0.00 eV at +1.", "At a charge of +2 the defect can capture an electron from the conduction-band bottom, which frees 1.14 eV. The atoms then rearrange, by 15.4 amu^½ Å in mass-weighted distance, and give 0.41 eV to phonons, so the emission peaks at 0.73 eV. Of that relaxation, 0.05 eV is the correction for the cell's size, mostly for the ions' polarisation beyond it. The motion and its forces are only those within the cell. An atom moves by 1.5 Å or more, so that distance is too long if a like site lies nearer. By the forces that set off that motion, the phonons' mean energy is 10 meV, and so the Huang–Rhys factor is 39. That makes the band 0.15 eV wide at half its height in the cold, and 0.34 eV at 300 K. The two states' parabolas cross 0.32 eV up, which is the classical barrier to capture without light. Any error in HSE06's gap passes into these energies. One pair of parabolas doesn't describe so long a move, so the phonons' energy, the Huang–Rhys factor and the barrier can't be trusted. In our one test, HSE06 put the emission of C in GaN 0.6 eV too low.", "No run was made at a charge of 0, so a deeper state there isn't ruled out. No run was made at a negative charge, since the search stops where PBEsol shows no level of the defect's own for more electrons, so such a state isn't ruled out.", "A shallow level's depth isn't the hybrid's own, since the model takes its mass and permittivity from the study in r²SCAN. The charge +2 is stable by only 0.04 eV, which is within this method's error, so it may not be stable at all."]}, "run_times": {"this_property": ["Our DFT code, r²SCAN single point (8 atoms, 54 k-points): 5 s on 4 vCPUs (AMD EPYC).", "Our DFT code, HSE06 single point (8 atoms, 54 k-points): 14 s on 16 vCPUs (AMD EPYC).", "Our DFT code, r²SCAN single point with band energies (8 atoms, 5×5×5 k-mesh, bands at 4 k-points): 5 s on 4 vCPUs (AMD EPYC).", "Our DFT code, r²SCAN DFPT Γ-point phonons, permittivity and Born charges with their ground state (8 atoms, 5×5×5 k-mesh, further k-points of its own for the field's response): 29 s on 16 vCPUs (AMD EPYC).", "pydefect, finite-size charge corrections, 26 runs: 2 to 3 s each on 4 vCPUs (AMD EPYC), summing to 64 s.", "Its runs, timed or not, include those on the perfect crystal, and the semilocal search for the defect's structures."]}}